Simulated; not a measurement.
{"formula": "Rh3GaAl2", "space_group": "P4/mmm", "property": "electric field gradients and quadrupole couplings", "method": {"name": "r²SCAN", "program": "dft", "known_error": "In our tests on 74 crystals, 83 quadrupole couplings of various elements lay typically 10% from the measured ones, and within 25% four times in five, though small ones can be far off."}, "notes": ["The gradients are for atoms at rest. Vzz is the tensor's principal value of largest size. A coupling is the size of eQVzz/h, for the isotope's tabulated quadrupole moment Q (Stone, IAEA, INDC(NDS)-0833, 2021). A site's number counts its element's sites in the structure's order."], "caution": "Some of these results are doubtful; see the notes after them.", "values": {"sites": {"Rh1": {"Vzz_1e21_V_per_m2": null}, "Rh2": {"Vzz_1e21_V_per_m2": -0.24, "asymmetry": 0.0}, "Ga": {"Vzz_1e21_V_per_m2": -0.86, "asymmetry": 0.0, "isotope": "69Ga", "quadrupole_coupling_size_MHz": 3.56, "highest_NQR_line_MHz": 1.78}, "Al": {"Vzz_1e21_V_per_m2": 0.15, "asymmetry": 0.0, "Vzz_axis": "along c", "isotope": "27Al", "quadrupole_coupling_size_MHz": 0.543, "highest_NQR_line_MHz": 0.163}}}, "structure": {"cell": {"a": 2.986, "c": 8.952}, "sites": [["Rh", "1a", 0, 0, 0], ["Rh", "2g", 0, 0, 0.3322], ["Ga", "1d", 0.5, 0.5, 0.5], ["Al", "2h", 0.5, 0.5, 0.1657]], "relaxed_in": "r²SCAN", "starting_structure": "a calculated one from the Open Quantum Materials Database"}, "ground_state": {"method": "r²SCAN", "program": "dft", "energy_above_hull_meV_per_atom": 0, "magnetic_order": "none"}, "notes_on_the_results": {"notes": ["In 10²¹ V/m², Vzz comes out as +0.1 (asymmetry 0.00) at Rh1. That isn't given as a value, since it changes much with the k-points.", "By Löwdin's projections, Al's p orbital along the axis of Vzz holds 0.71 electrons, and the two across it 0.72 each on average. These counts move charge from anions to cations, so they compare only between sites with like neighbours, and to about 0.03 electron. In our tests an imbalance of under 0.2 electron followed the gradient poorly.", "At Rh2 and Ga, a coarser mesh of k-points may change the gradient by up to a quarter, or by 0.04 × 10²¹ V/m² where it is small."]}, "run_times": {"this_property": ["r²SCAN single point with electric field gradients (6 atoms, 4,800 k-points): 9 s on 16 vCPUs (AMD EPYC).", "r²SCAN single point with electric field gradients (6 atoms, 2,250 k-points): 19 s on 4 vCPUs (AMD EPYC).", "r²SCAN single point (6 atoms, 1,152 k-points): 14 s on 4 vCPUs (AMD EPYC).", "Together these used 4.6 vCPU-minutes."]}}